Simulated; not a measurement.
{"step": "O–H → H on another O, sought towards the channel's middle, in a cell of charge +1", "site": "one of the stack's own O atoms", "place": "2.2 Å into the amorphous InGaZn₄O₇ from interface 1, amorphous InGaZn₄O₇ under amorphous Al₂O₃", "stack": "amorphous Al₂O₃ on amorphous InGaZn₄O₇", "series": ["a proton's hop in amorphous InGaZn₄O₇, towards the channel's middle, in a stack of amorphous Al₂O₃ on amorphous InGaZn₄O₇, by its depth at interface 1, amorphous InGaZn₄O₇ under amorphous Al₂O₃"], "model": "The clean cell has 273 atoms and is 11.0 × 11.0 Å in the plane. It repeats 14 Å of amorphous InGaZn₄O₇ and 11 Å of amorphous Al₂O₃, with no vacuum. The periodic stack has 14 Å of amorphous InGaZn₄O₇ and 11 Å of amorphous Al₂O₃, with two abrupt interfaces and no hydrogen. Both glasses were melted and quenched together, with walls to keep their cations from mixing, on the learned potential NEP89, and then annealed on the learned potential PET-MAD, while a restraint kept the layers from polarising along the normal. This one was chosen from 10 that r²SCAN relaxed, by their energies, gaps, built-in fields and odd coordinations. r²SCAN aged it by keeping whichever of 490 local disturbances lowered it, and relaxed its atoms and its period at a fixed area. The disorder of so small a cell leaves a built-in field of about 0.6 V/nm in the amorphous Al₂O₃, in r²SCAN. It is one model of many possible local structures.", "method": "Plane-wave PAW DFT in our DFT code, with waves that fade out about a cutoff of 510 eV and end at 561, the one k-point (¼, ¼, ¼) and 0.01 eV of Gaussian smearing. A model of springs sketched routes for this step, with its possible partners and the sides from which they meet. A learned potential followed those, and proposed 2 routes. The meta-GGA r²SCAN took a single point at each one's top, and relaxed the ends of the lowest 1, with all atoms free in a fixed lattice. It ran a climbing-image nudged elastic band of five inner images on 1 of them. The screened hybrid HSE06 then relaxed that route's ends and band again. The values in the double range-separated hybrid HISS are single points on HSE06's structures. A charge's periodic images are removed by this study's own solution of Komsa and Pasquarello's model for layered dielectrics. A band edge is the bulk's in the same functional, lined up by the potential in its layer. Every functional's start, top and end were solved with a search for lower electronic states. This is one step at one site of one model, and another mechanism can be lower. The energies have no vibrations, tunnelling or temperature.", "known_errors": "Against 10 measured activation energies of H₂'s reaction with dangling bonds and of the H's loss, with zero-point terms, HSE06 was 0.35 eV off on average (16% of their size). That missed our marks, but beat predicting no change between like cases. The others' mean misses were: HISS 0.36 eV (17%), r²SCAN 0.39 eV (18%). At the Si and Ge of a channel, its barriers counted from H₂ in the gas were on average 0.33 eV too low (21%), and its energies to free an H atom 0.48 eV too high (18%). Some of the measured barriers count from H₂ dissolved in the oxide, which could move that first error by 0.1 eV (6%) either way. Those are all in Si, SiGe, SiC or SiO₂, and no other material's, passivant's or step's energy was checked. In 162 cases drawn at random, a wider search from another seed found a top over 0.1 eV lower in r²SCAN for 11, by up to 1.05 eV (65% of its barrier). In 124 cases, VASP's r²SCAN barrier on the same structures differed by 0.01 eV on average (0.9%).", "notes": ["The two paths differ in whether Zn53–O119 and Zn53–O255 change, so some of the functionals' spread may come from that."], "conventions": "The reaction energy is the end's less the start's. Each is this route's own local minimum, with the reactants or the products side by side, and their lowest form can lie well under it. Atoms keep their numbers in the clean stack, but for added ones and the site's own H, which follow those, and z runs across the layers. Each near atom is given in one periodic image, so a bond may cross the cell's edge. An IAO charge is an atom's charge in our DFT code's intrinsic atomic orbitals. This thin cell's gap is wider than the bulk's, so it can hold a carrier on atoms that it would leave in a thick layer.", "bonds_in_HSE06": {"broken": ["Zn53–O119", "Zn64–O219", "O123–H274"], "formed": ["Zn28–O123", "Zn53–O255", "O219–H274"]}, "barrier_eV": {"HSE06": 0.15, "HISS": 0.25, "r²SCAN": 0.1}, "reverse_barrier_eV": {"HSE06": 0.94, "HISS": 1.12, "r²SCAN": 0.82}, "reaction_energy_eV": {"HSE06": -0.79, "HISS": -0.87, "r²SCAN": -0.72}, "agreement_of_the_functionals": {"spread_of_the_barrier": "0.15 eV, or 100% of HSE06's barrier", "all_give_the_reaction_energy_one_sign": true}, "paths": {"HSE06": {"distance_along_it_angstrom": [0.0, 0.74, 1.21, 1.87, 2.32, 2.89, 3.37], "uncorrected_energy_eV": [0.0, 0.16, -0.33, -0.6, -0.66, -0.72, -0.76], "lengths_angstrom": {"Zn28–O123": [2.54, 2.21, 2.15, 2.07, 2.04, 2.04, 2.03], "Zn53–O119": [2.11, 2.13, 2.21, 2.29, 2.35, 2.81, 3.19], "Zn53–O255": [3.25, 3.26, 3.2, 3.05, 2.96, 2.53, 2.2], "Zn64–O219": [2.05, 2.13, 2.19, 2.27, 2.33, 2.42, 2.44], "O123–H274": [0.99, 1.19, 1.74, 2.24, 2.53, 2.75, 2.79], "O219–H274": [1.89, 1.31, 1.0, 0.96, 0.96, 0.96, 0.97]}}, "r²SCAN": {"distance_along_it_angstrom": [0.0, 0.65, 1.04, 1.41, 1.82, 2.25, 2.68], "uncorrected_energy_eV": [0.0, 0.1, -0.28, -0.5, -0.61, -0.67, -0.69], "lengths_angstrom": {"Zn28–O123": [2.48, 2.22, 2.17, 2.11, 2.07, 2.04, 2.02], "Zn64–O219": [2.05, 2.11, 2.16, 2.2, 2.25, 2.32, 2.43], "O123–H274": [1.0, 1.18, 1.65, 1.95, 2.23, 2.5, 2.76], "O219–H274": [1.85, 1.34, 1.02, 0.98, 0.97, 0.97, 0.97]}}}, "hydrogen's_vibrations_in_r²SCAN": {"moving_atoms_with_all_others_held": ["H274"], "harmonic_modes_per_cm": {"start": [857, 1205, 3005], "top": ["827i", 1248, 1483], "end": [650, 845, 3552]}, "zero_point_energy_to_add_eV": {"barrier": {"H": -0.145, "D": -0.102}, "reverse_barrier": {"H": -0.144, "D": -0.102}, "reaction_energy": {"H": -0.001, "D": -0.001}}}, "rates": {"about": "Estimates as (kT/h) exp(−barrier/kT), with any zero-point term above, and with no entropy or tunnelling. They are for atoms that already lie as at that end, so the supply of a reactant isn't in them. A barrier under 0.15 eV has none, nor has a path with no top between its ends, or an end that is held or that lies over a dip. The isotope ratio is from the harmonic partition functions of the modes above. An error of 0.1 eV is a factor of 18 at 125 °C, and of 6 at 400 °C.", "reverse at 125 °C": {"log10_per_second": {"HSE06": 2.8, "HISS": 0.6, "r²SCAN": 4.4}, "spread_in_decades": 3.8, "rate_over_that_with_D_for_every_moving_H": 3.9}, "reverse at 400 °C": {"log10_per_second": {"HSE06": 7.2, "HISS": 5.8, "r²SCAN": 8.1}, "spread_in_decades": 2.3, "rate_over_that_with_D_for_every_moving_H": 2.4}}, "electrons_in_HSE06": {"gap of amorphous InGaZn₄O₇, eV": 2.47, "start": {"iao_charges": {"H274": 0.34, "O123": -1.11, "O219": -1.16}}, "top": {"iao_charges": {"H274": 0.33, "O123": -1.2, "O219": -1.07}}, "end": {"iao_charges": {"H274": 0.37, "O123": -1.4, "O219": -0.96}}}, "ends_in_HSE06": {"start": [{"atom": "H274", "bonds_angstrom": {"O123": 0.989}}, {"atom": "O123", "bonds_angstrom": {"H274": 0.989, "Zn52": 2.074, "Zn53": 2.082, "Zn61": 2.106}, "bond_angles_degrees": [83.8, 103.3, 103.4, 118.5, 120.4, 120.6]}, {"atom": "O219", "bonds_angstrom": {"Zn45": 1.962, "Zn64": 2.053, "In14": 2.07}, "bond_angles_degrees": [93.6, 100.0, 122.0]}], "end": [{"atom": "H274", "bonds_angstrom": {"O219": 0.965}}, {"atom": "O123", "bonds_angstrom": {"Zn53": 1.916, "Zn52": 1.948, "Zn61": 2.015, "Zn28": 2.033}, "bond_angles_degrees": [90.6, 100.8, 102.2, 110.1, 120.5, 133.3]}, {"atom": "O219", "bonds_angstrom": {"H274": 0.965, "Zn45": 1.997, "In14": 2.13}, "bond_angles_degrees": [106.0, 108.0, 112.3]}]}, "near_atoms_in_HSE06_angstrom": {"start": {"H274": [-0.39, -0.21, 0.1], "O123": [-1.13, -0.45, 0.71], "O219": [1.24, 0.37, -0.66], "Zn28": [-1.67, 1.04, -1.27], "Zn52": [0.36, -1.43, 1.77], "Zn64": [0.98, -1.0, -2.17], "Zn61": [-1.43, 1.32, 1.82], "O103": [-0.77, 0.18, -2.64], "O259": [0.35, -2.74, 0.27], "O122": [-1.6, 2.29, 0.12], "Zn45": [2.77, 0.29, 0.56], "Zn53": [-2.76, -1.56, 0.02], "O118": [1.79, -0.39, 2.54], "In14": [1.87, 1.86, -1.95], "O88": [2.51, -2.19, -1.76], "O81": [0.89, 3.76, 0.32], "O102": [3.34, -1.71, 0.75], "Zn62": [1.56, 2.95, 1.94], "Zn23": [-0.58, 3.69, -0.96], "O90": [2.37, 0.27, -3.35], "O138": [0.43, 3.12, -2.6], "O142": [3.19, 1.99, 1.5], "O119": [-3.18, -1.5, -2.05], "O245": [-3.15, 0.88, 2.73], "O143": [-2.54, -3.42, 0.36], "O249": [4.33, 0.39, -0.82], "O78": [-4.44, -0.89, 0.92], "O255": [-3.48, -2.22, 3.12]}, "top, those over 0.1 Å from the start": {"H274": [0.0, 0.0, 0.0], "O123": [-0.99, -0.35, 0.56], "O219": [1.14, 0.32, -0.56], "Zn28": [-1.69, 0.89, -1.14], "O81": [0.91, 3.63, 0.21], "O90": [2.3, 0.25, -3.27], "O138": [0.36, 3.02, -2.66]}, "end, those over 0.1 Å from the start": {"H274": [0.62, 1.09, -0.19], "O123": [-1.37, -0.53, 0.9], "O219": [1.35, 0.63, -0.61], "Zn28": [-1.73, 0.41, -0.87], "Zn52": [0.21, -1.34, 1.69], "Zn64": [0.9, -1.06, -2.32], "Zn61": [-1.5, 1.22, 1.88], "O103": [-0.76, 0.07, -2.5], "O122": [-1.53, 2.12, 0.1], "Zn45": [2.88, 0.32, 0.64], "Zn53": [-2.83, -1.77, 0.94], "In14": [2.03, 1.9, -2.18], "O88": [2.41, -2.14, -1.73], "O81": [0.88, 3.7, 0.22], "Zn23": [-0.61, 3.52, -1.04], "O90": [2.3, 0.17, -3.34], "O138": [0.4, 2.96, -2.72], "O119": [-3.27, -1.5, -2.21], "O245": [-3.27, 0.9, 2.76], "O143": [-2.59, -3.55, 0.35], "O78": [-4.63, -0.93, 1.01], "O255": [-3.43, -2.16, 3.02]}}, "run_times": ["r²SCAN relaxation in our DFT code (273 atoms): 41 s on 16 vCPUs (AMD EPYC).", "r²SCAN single point with a search for lower states in our DFT code, 4 runs (273 to 274 atoms): 156 to 260 s each on 16 vCPUs (AMD EPYC).", "sketches of the reaction's routes from a model of springs: 3 s on 2 vCPUs (AMD EPYC).", "searches for saddles and their ends with a learned potential, and not DFT (274 atoms): 22 s on one shared H100.", "r²SCAN single point in our DFT code, 2 runs (274 atoms): 50 to 58 s each on 16 vCPUs (AMD EPYC).", "r²SCAN relaxation of a reaction's end in our DFT code, 2 runs (274 atoms): 110 to 154 s each on 16 vCPUs (AMD EPYC).", "r²SCAN elastic band in our DFT code (274 atoms): 873 s on 16 vCPUs (AMD EPYC).", "HSE06 relaxation in our DFT code (273 atoms): 400 s on 16 vCPUs (AMD EPYC).", "HSE06 single point with a search for lower states in our DFT code (273 atoms): 607 s on 32 vCPUs (AMD EPYC).", "HSE06 relaxation of a reaction's end in our DFT code (274 atoms): 15 s on one H200.", "HSE06 relaxation of a reaction's end in our DFT code (274 atoms): 22 s on one H100.", "HSE06 elastic band in our DFT code (274 atoms): 90 s on one H100.", "HSE06 single point with a search for lower states in our DFT code, 3 runs (274 atoms): 36 to 106 s each on one H200.", "HISS single point with a search for lower states in our DFT code (274 atoms): 54 s on one H200.", "HISS single point with a search for lower states in our DFT code (273 atoms): 625 s on 32 vCPUs (AMD EPYC).", "HISS single point with a search for lower states in our DFT code, 2 runs (274 atoms): 58 to 65 s each on one H100.", "r²SCAN displacements of hydrogen in our DFT code, 3 runs (274 atoms): 156 to 247 s each on 16 vCPUs (AMD EPYC)."]}